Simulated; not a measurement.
{"formula": "La6IrBr10", "space_group": "P-1", "property": "electric field gradients and quadrupole couplings", "method": {"name": "r²SCAN+rVV10", "program": "our DFT code", "known_error": "In our tests on 74 crystals, none a known magnet or with a U, 83 quadrupole couplings lay typically 10% from the measured ones, but small ones can be far off, and in four salts with nearly degenerate d orbitals Fe's Mössbauer splittings were mostly 1.6 to 3 times too large."}, "notes": ["The gradients are for atoms at rest. Vzz is the tensor's principal value of largest size. A coupling is the size of eQVzz/h, for the isotope's tabulated quadrupole moment Q (Stone, IAEA, INDC(NDS)-0833, 2021). A site's number counts its element's sites in the structure's order. The gradients are calculated with harder PAW data than usual, which can change the gradients at elements other than Ir by about a tenth.", "Spin–orbit coupling is left out, which can move the gradients at and beside Ir. In our tests it moved some heavy elements' by next to nothing, and Bi's in Bi₂Se₃ by over half.", "The gradient at Ir is less sure than the known error says. In our repeats of gradients over 0.3 × 10²¹ V/m² that passed our other checks, our DFT code's and VASP's sizes differed by over a quarter at 17 of 48 sites of Ni and 12 of 44 of Ir, against 4% of all others.", "The gradients are those of the magnetic state, whose order, uneven filling of the orbitals or slight distortion can give a site a gradient or an asymmetry that the structure's symmetry forbids. Where it makes a site's atoms differ, the largest is given. An NQR line leaves out the hyperfine field of that order, which would split it.", "The remaining notes are on the crystal's structure and ground state.", "r²SCAN+rVV10 can choose the wrong magnetic order, or give one to a crystal that really has none."], "caution": "Some of these results are doubtful; see the notes after them.", "values": {"sites": {"La1": {"Vzz_1e21_V_per_m2": 2.87, "asymmetry": 0.58, "isotope": "139La", "quadrupole_coupling_size_MHz": 14.3, "highest_NQR_line_MHz": 2.96}, "La2": {"Vzz_1e21_V_per_m2": -9.47, "asymmetry": 0.99, "isotope": "139La", "quadrupole_coupling_size_MHz": 47.2, "highest_NQR_line_MHz": 9.04}, "La3": {"Vzz_1e21_V_per_m2": -9.39, "asymmetry": 0.54, "isotope": "139La", "quadrupole_coupling_size_MHz": 46.8, "highest_NQR_line_MHz": 9.72}, "Br1": {"Vzz_1e21_V_per_m2": -8.34, "asymmetry": 0.74, "isotope": "79Br", "quadrupole_coupling_size_MHz": 62.2, "highest_NQR_line_MHz": 33.9}, "Br2": {"Vzz_1e21_V_per_m2": 2.56, "asymmetry": 0.4, "isotope": "79Br", "quadrupole_coupling_size_MHz": 19.1, "highest_NQR_line_MHz": 9.81}, "Br3": {"Vzz_1e21_V_per_m2": -8.12, "asymmetry": 0.76, "isotope": "79Br", "quadrupole_coupling_size_MHz": 60.6, "highest_NQR_line_MHz": 33.0}, "Br4": {"Vzz_1e21_V_per_m2": -3.23, "asymmetry": 0.39, "isotope": "79Br", "quadrupole_coupling_size_MHz": 24.1, "highest_NQR_line_MHz": 12.3}, "Br5": {"Vzz_1e21_V_per_m2": 3.91, "asymmetry": 0.97, "isotope": "79Br", "quadrupole_coupling_size_MHz": 29.2, "highest_NQR_line_MHz": 16.7}}}, "structure": {"cell": {"a": 7.737, "b": 9.504, "c": 9.587, "alpha": 111.24, "beta": 97.29, "gamma": 108.17}, "sites": [["La", "2i", 0.0159, 0.6939, 0.8954], ["La", "2i", 0.1356, 0.049, 0.7482], ["La", "2i", 0.3848, 0.1585, 0.2019], ["Ir", "1a", 0, 0, 0], ["Br", "2i", 0.0986, 0.3741, 0.8324], ["Br", "2i", 0.1823, 0.7238, 0.6284], ["Br", "2i", 0.263, 0.0697, 0.4552], ["Br", "2i", 0.3892, 0.4899, 0.287], ["Br", "2i", 0.4422, 0.8243, 0.0765]], "relaxed_in": "r²SCAN+rVV10", "starting_structure": "a guess, made by putting other elements into another crystal's structure, and relaxing or resizing it with learned potentials"}, "ground_state": {"method": "r²SCAN+rVV10", "program": "our DFT code", "energy_above_hull_meV_per_atom": 36, "magnetic_order": "ferromagnetic", "kind_of_order_is_decided_in_this_method": false}, "notes_on_the_results": {"notes": ["By Löwdin's projections, Ir's d orbitals hold 7.80 electrons, and dxy + dx²−y² − (dxz + dyz)/2 − dz² is +0.01, with z along the axis of Vzz. These counts move charge from anions to cations, so they compare only between sites with like neighbours, and to about 0.03 electron. A positive imbalance makes Vzz more positive, but uneven p orbitals, which aren't counted, often outweigh it.", "Where the asymmetry is near 1, Vzz's sign and axis say little.", "The remaining notes are on the crystal's structure and ground state.", "The magnetic order is undecided, since a rougher run with opposed spins, which are slight within the atomic spheres, ended near or below parallel spins and wasn't followed up.", "In r²SCAN+rVV10, a gap as narrow as this crystal's is often half the real one, or less."]}, "run_times": {"this_property": ["Our DFT code, r²SCAN+rVV10 single point with electric field gradients (17 atoms, 80 k-points, spin-polarised, 800 eV cutoff): 4.1 min on 16 vCPUs (AMD EPYC).", "Our DFT code, r²SCAN+rVV10 single point (17 atoms, 80 k-points, spin-polarised): 4.7 min on 16 vCPUs (Intel Xeon).", "Together these used 2.3 vCPU-hours."]}}